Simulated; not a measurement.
{"formula": "SrLaCuAlO5", "space_group": "Pbcm", "property": "refractive index and optical absorption", "method": {"name": "r²SCAN by independent particles, moved to HSE06's gap, without excitons, local fields, phonons or spin–orbit coupling", "program": "dft", "known_error": "We have no test on magnets, and in our tests on 54 other crystals with direct gaps over 1.2 eV, it missed the refractive index measured below the gap by 3% on average."}, "notes": ["The onsets share the error of HSE06's gap. In our tests on nine magnetic oxides of copper, HSE06's gap was always wider than the measured one, by 1.4 eV on average.", "Coordinates of k are in the reciprocal axes of the conventional cell.", "The remaining notes are on the crystal's structure and ground state.", "r²SCAN can choose the wrong magnetic order, or give one to a crystal that really has none."], "caution": "Some of these results are doubtful; see the notes after them.", "values": {"refractive_index_at_long_wavelengths": 2.01, "electronic_permittivity": 4.03, "refractive_index_at_589_nm": 2.1, "refractive_index_at_589_nm_by_polarisation": {"along a": 1.84, "along b": 2.23, "along c": 2.19}, "birefringence_at_long_wavelengths": 0.289, "birefringence_at_589_nm": 0.388, "abbe_number": 13, "onset_of_direct_absorption_at_1_per_μm_eV": 3.53, "onset_above_band_gap_eV": 0.66, "onset_of_direct_absorption_at_10_per_μm_eV": 3.61, "direct_absorption_at_589_nm_per_μm": 0, "efficiency_of_an_ideal_solar_cell_0.5_μm_thick_by_direct_absorption_percent": 0.9}, "structure": {"cell": {"a": 7.952, "b": 11.031, "c": 5.435}, "sites": [["Sr", "4d", 0.2591, 0.0965, 0.25], ["La", "4d", 0.1913, 0.6338, 0.25], ["Cu", "4d", 0.0225, 0.3735, 0.25], ["Al", "4d", 0.4946, 0.3415, 0.25], ["O", "4a", 0, 0, 0], ["O", "4c", 0.0308, 0.25, 0], ["O", "4c", 0.4365, 0.25, 0], ["O", "4d", 0.2851, 0.8557, 0.25], ["O", "4d", 0.3783, 0.4746, 0.25]], "relaxed_in": "r²SCAN", "starting_structure": "a calculated one from the Materials Project"}, "ground_state": {"method": "r²SCAN", "program": "dft", "energy_above_hull_meV_per_atom": 34, "magnetic_order": "antiferromagnetic"}, "notes_on_the_results": {"notes": ["Every transition is moved up by 2.29 eV, which makes the least direct gap 2.95 eV, as in HSE06. The band gap in HSE06 is 2.86 eV, and without phonons nothing is absorbed between the two.", "The transition across r²SCAN's least direct gap, at the zone-boundary point k = (0, 0, 0.5), is forbidden or nearly so: its Kane energy 2|p|²/m is under 0.01 eV. The first transition at that point whose mean Kane energy is 1 eV or more lies 0.74 eV higher.", "Direct absorption that is under 1 per μm, but can still matter in a thick piece, begins at the least direct gap of 2.95 eV.", "Some polarisation reaches 1 per μm at 3.52 eV, and at 4.81 eV all of them do, a spread of 1.29 eV. By axis, it is first reached at 4.81 eV along a, 3.52 eV along b and 3.52 eV along c.", "Up to 10 eV, the mean ε₂, smoothed by 0.1 eV, has peaks of 8.1 at 3.7 eV, 1.8 at 4.6 eV and 0.65 at 5.6 eV.", "Sunlight (AM1.5G) offers 2.7 mA/cm² above the band gap of 2.86 eV, of which a film 500 nm thick on a mirror, with no reflection at its front, absorbs 0.4 by direct transitions. With only the radiative loss of a perfect absorber with that gap, a film's efficiency would be 0.9%. That is as uncertain as the absorption near the edge.", "The shift exceeds the gap that it corrects, so the strength of the absorption near the edge is uncertain. Where that absorption is strong, the index is uncertain too, even at long wavelengths. In a magnet one shift for all transitions is crude, and those within an ion's own shell, which colour many such crystals, are missing. r²SCAN misplaces the f levels of La, so the transitions from or to them are unreliable.", "The remaining notes are on the crystal's structure and ground state.", "Without a U, the gap in r²SCAN of a compound with moments on an open d shell can be several times too narrow."]}, "run_times": {"this_property": ["HSE06 single point with band energies (36 atoms, 16 k-points, bands at 4 k-points, spin-polarised): 1.9 min on 16 vCPUs (AMD EPYC).", "r²SCAN single point with independent-particle optics (36 atoms, 90 k-points, 45-point k-mesh for the optics, 318 bands, k·p interpolation between the k-points, spin-polarised): 2.9 min on 16 vCPUs (AMD EPYC).", "r²SCAN single point with independent-particle optics (36 atoms, 90 k-points, 1 k-point for the optics, 114 empty bands, spin-polarised): 2.3 min on 16 vCPUs (AMD EPYC).", "Together these used 1.9 vCPU-hours."]}}